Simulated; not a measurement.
{"formula": "Al2SnO(BO3)2", "space_group": "R32", "property": "elastic stiffness", "method": {"name": "r²SCAN, from the stresses under small strains with the atoms relaxed, at 0 K", "program": "dft", "known_error": "In our tests of r²SCAN on semiconductors and insulators without moments, the bulk modulus was typically 6% from the measured one (167 crystals), and the shear modulus 4%, mostly too high (57)."}, "notes": ["The values leave out spin–orbit coupling.", "The remaining notes are on the crystal's structure and ground state.", "The gap in r²SCAN is typically 20 to 30% too narrow, by our tests."], "caution": "Some of these results are doubtful; see the notes after them.", "structure": {"cell": {"a": 4.888, "c": 24.153}, "sites": [["Al", "6c", 0, 0, 0.4305], ["Sn", "3a", 0, 0, 0], ["B", "6c", 0, 0, 0.2648], ["O", "3b", 0, 0, 0.5], ["O", "18f", 0.0306, 0.6147, 0.9335]], "relaxed_in": "r²SCAN", "starting_structure": "a calculated one from the Open Quantum Materials Database"}, "values": {"bulk_modulus_GPa": null, "shear_modulus_GPa": null, "young_modulus_GPa": null, "poisson_ratio": null, "elastically_stable": null, "elastic_constants_GPa": null, "density_g_per_cm3": 3.05}, "ground_state": {"method": "r²SCAN", "program": "dft", "energy_above_hull_meV_per_atom": 118, "magnetic_order": "none"}, "notes_on_the_results": {"notes": ["A strain of about 1% moves atoms by up to 0.16 Å, too far for the stresses to be taken as linear in it, so there are no reliable elastic constants. The crystal is very soft along that motion, or unstable. Atoms of the site O2, counting that element's sites in the structure's order, move furthest, one of them roughly along [1−2−1], under the strain ε₁ = −0.3%, ε₂ = −0.8%, ε₆ = −0.9% (x along a and y in the plane of a and b).", "A linear fit to the stresses all the same gives, in GPa, C₁₁ = 151, C₁₂ = 60.6, C₁₃ = 66.6, C₃₃ = 151, C₄₄ = 12.4, C₁₄ = 11.4 (atoms relaxed under strains of about 1%, x along a and y in the plane of a and b). Hill's mean of those gives a bulk modulus of 93.4 GPa and a shear modulus of 24.2 GPa. These numbers may be far off, and don't count as results."]}, "run_times": {"this_property": ["r²SCAN relaxation in a fixed cell for the elastic constants, 4 runs (12 atoms, 108 k-points): from 12 s (5 steps) to 23 s (11 steps) on 16 vCPUs (AMD EPYC), summing to 71 s."]}}